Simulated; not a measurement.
{"material": "amorphous Al₀.₆Si₀.₄O₀.₆₈N₀.₆₈ on 4H-SiC", "family": "amorphous insulators on GaN and silicon carbide", "design": {"channel": "4H-SiC", "host": "Al", "guest": "Si", "share": 0.4, "nitrogen": 0.5}, "what": "one cell of amorphous Al₀.₆Si₀.₄O₀.₆₈N₀.₆₈", "formula": "Al33N37O38Si22", "method": "Quenched from the melt with the learned potential PET-MAD, which also gave the vibrations, and relaxed with its cell in r²SCAN (our DFT code). The gap with vibrations is from one snapshot, so its difference from the gap at rest is noisy. A gap is at Γ. It passes over one filled level for every 20 anions, and up to as many empty ones that are spread over fewer than ten atoms. The optical permittivity is from r²SCAN in VASP.", "check_against_measurements": {"summary": "Barriers for holes were compared with 18 photoemission values from three groups, mostly of simple oxides on GaN. A change of insulator within one group's values was 0.63 eV off, against 1.03 eV for predicting no change, but among the metal oxides alone it was hardly better than predicting no change. Barriers for electrons failed the same check (1.6 eV off, no better than no change), and oxynitrides, the interface's own dipole and the other properties are unchecked.", "properties": {"barrier for holes": {"bar": "missed, with an error in a change of 0.63 eV, where 0.5 was allowed and predicting no change gives 1.03", "least_change_taken_as_resolved": "0.65 eV"}}, "failed": {"barrier for electrons": "an error in a change of 1.63 eV, against a bar of 0.50 and 1.60 for predicting no change"}}, "known_limit": "Against 12 measured cases on GaN and SiC, ten of this method's conduction edges were within about 0.8 eV, as often high as low. MgO's was about 3 eV too low, and that of an oxide of Al and Ti 1.5 eV too high. So a change in the barrier for electrons between insulators was no better than predicting none.", "caveats": ["By our own rule, a cell is partly crystallised if its cations' strongest Bragg peak is over half a perfect crystal's. Glassy ones have 0.15 to 0.4 of it, and some lie between.", "The hybrid's gaps of these glasses can miss those of real films by about 2 eV either way. Silica's is 9.9 eV against a measured 8.9 (Afanas'ev and Stesmans, 2000), and MgO's barriers on GaN are 2.3 eV for holes and 0.1 for electrons, against a measured 1.2 and 2.8 (Supardan and colleagues, 2019)."], "quench_ps": 13.8, "partly_crystallised": false, "density_g_cm3": 2.549, "optical_permittivity_zz": 2.956, "gap_ev": {"r2scan": 3.25, "hse06": 4.117, "dielectric_dependent_pbe0": 5.616, "dielectric_dependent_pbe0_with_vibrations": 5.136}, "cations": {"Al": {"anions_around": 4.091, "median_bond_angstrom": 1.856}, "Si": {"anions_around": 3.909, "median_bond_angstrom": 1.683}}, "largest_force_left_ev_angstrom": 0.021, "structure_from_learned_potential": {"lattice_angstrom": [[12.016, 0.0, 0.0], [0.0, 12.016, 0.0], [0.0, 0.0, 12.016]], "sites_fractional": [["Si", 0.8065, 0.9315, 0.2664], ["N", 0.9107, 0.3678, 0.979], ["O", 0.4981, 0.961, 0.9309], ["Al", 0.8477, 0.2462, 0.6229], ["Al", 0.2185, 0.9245, 0.8203], ["Al", 0.7991, 0.8693, 0.9669], ["N", 0.0942, 0.439, 0.8166], ["O", 0.8676, 0.4787, 0.1768], ["Si", 0.1145, 0.6596, 0.6386], ["O", 0.5006, 0.7518, 0.3297], ["O", 0.4283, 0.0931, 0.5339], ["Al", 0.3109, 0.5915, 0.6292], ["N", 0.0408, 0.7757, 0.6705], ["N", 0.3262, 0.3629, 0.8378], ["Si", 0.5692, 0.6187, 0.6408], ["O", 0.7172, 0.2938, 0.2801], ["O", 0.7009, 0.3895, 0.0803], ["N", 0.9068, 0.1489, 0.0944], ["Al", 0.2269, 0.2396, 0.4901], ["O", 0.7475, 0.9081, 0.7021], ["N", 0.327, 0.0135, 0.7447], ["N", 0.9223, 0.897, 0.3339], ["Si", 0.3553, 0.3438, 0.6986], ["N", 0.125, 0.8666, 0.43], ["Si", 0.8119, 0.4572, 0.0559], ["Si", 0.986, 0.2379, 0.0187], ["N", 0.9922, 0.0169, 0.5291], ["Al", 0.0877, 0.2917, 0.7697], ["O", 0.5496, 0.945, 0.1522], ["O", 0.1126, 0.3109, 0.4475], ["Al", 0.0003, 0.1738, 0.2139], ["O", 0.7132, 0.4743, 0.3695], ["Al", 0.6516, 0.6756, 0.9922], ["Al", 0.6077, 0.3757, 0.3305], ["Si", 0.9499, 0.5653, 0.4906], ["Si", 0.8875, 0.6247, 0.9094], ["N", 0.3296, 0.8647, 0.5407], ["Al", 0.6258, 0.2445, 0.7523], ["Al", 0.2354, 0.484, 0.8781], ["N", 0.6725, 0.8033, 0.9053], ["Si", 0.9866, 0.4763, 0.7242], ["Al", 0.3867, 0.6741, 0.0368], ["Al", 0.3543, 0.9851, 0.4526], ["O", 0.4402, 0.1581, 0.9085], ["Si", 0.6507, 0.8525, 0.1653], ["N", 0.7955, 0.0692, 0.3015], ["N", 0.3847, 0.9424, 0.3097], ["O", 0.2422, 0.3802, 0.2203], ["Al", 0.3612, 0.3536, 0.2877], ["O", 0.9998, 0.5977, 0.9771], ["O", 0.2864, 0.742, 0.3446], ["N", 0.3412, 0.8105, 0.8223], ["O", 0.896, 0.5554, 0.7905], ["Si", 0.1056, 0.0127, 0.4419], ["N", 0.0171, 0.2032, 0.8812], ["Al", 0.4789, 0.1892, 0.433], ["Si", 0.5904, 0.3598, 0.5881], ["Al", 0.6429, 0.2846, 0.0051], ["Si", 0.3857, 0.8011, 0.2771], ["Al", 0.6273, 0.854, 0.6343], ["Al", 0.0353, 0.4596, 0.9601], ["Al", 0.9077, 0.0535, 0.4051], ["O", 0.5184, 0.8915, 0.7267], ["O", 0.4873, 0.4085, 0.2652], ["Si", 0.6116, 0.7919, 0.3937], ["Al", 0.8653, 0.2801, 0.836], ["O", 0.9048, 0.2262, 0.4883], ["O", 0.3355, 0.4516, 0.6198], ["O", 0.0466, 0.0899, 0.3344], ["N", 0.7057, 0.2958, 0.6312], ["O", 0.8225, 0.5656, 0.5402], ["Al", 0.5133, 0.0698, 0.0322], ["N", 0.7757, 0.9165, 0.1165], ["N", 0.6614, 0.7087, 0.681], ["N", 0.9431, 0.341, 0.7053], ["Si", 0.0036, 0.8003, 0.3868], ["Al", 0.0212, 0.8135, 0.8175], ["Al", 0.8321, 0.3966, 0.2882], ["Si", 0.3977, 0.2887, 0.9378], ["O", 0.5148, 0.342, 0.9705], ["O", 0.5048, 0.6872, 0.9527], ["O", 0.1487, 0.7993, 0.8906], ["O", 0.9348, 0.4418, 0.4179], ["Si", 0.4661, 0.0298, 0.2354], ["O", 0.3475, 0.2664, 0.4042], ["O", 0.591, 0.872, 0.4994], ["Al", 0.7554, 0.7759, 0.7803], ["N", 0.2236, 0.0784, 0.4865], ["Al", 0.5145, 0.823, 0.8763], ["N", 0.6505, 0.1429, 0.076], ["N", 0.4961, 0.3096, 0.6846], ["Si", 0.7063, 0.5569, 0.4778], ["O", 0.5589, 0.3134, 0.4596], ["N", 0.9816, 0.671, 0.4113], ["O", 0.3153, 0.2798, 0.0444], ["Si", 0.2498, 0.7053, 0.8539], ["N", 0.0931, 0.2471, 0.113], ["Al", 0.788, 0.0692, 0.0498], ["O", 0.4094, 0.0907, 0.1308], ["N", 0.5405, 0.1242, 0.3123], ["Al", 0.9554, 0.0706, 0.8302], ["N", 0.851, 0.1404, 0.7342], ["N", 0.2094, 0.6217, 0.7466], ["Al", 0.6789, 0.1542, 0.2456], ["O", 0.7144, 0.2773, 0.8707], ["O", 0.6635, 0.677, 0.4415], ["N", 0.8856, 0.7663, 0.8737], ["N", 0.6042, 0.5045, 0.5686], ["N", 0.2843, 0.6121, 0.9518], ["N", 0.2134, 0.6652, 0.5378], ["O", 0.1672, 0.4315, 0.016], ["O", 0.9452, 0.2886, 0.2933], ["O", 0.4432, 0.6545, 0.6502], ["Al", 0.7468, 0.0384, 0.7775], ["Al", 0.301, 0.1034, 0.6276], ["N", 0.0302, 0.5454, 0.608], ["Al", 0.4685, 0.045, 0.8117], ["Al", 0.032, 0.9217, 0.6348], ["O", 0.6065, 0.096, 0.7686], ["Al", 0.3776, 0.868, 0.6824], ["N", 0.8272, 0.0081, 0.9087], ["N", 0.6923, 0.8536, 0.2994], ["N", 0.2518, 0.2481, 0.6477], ["Si", 0.2037, 0.3306, 0.1014], ["O", 0.3769, 0.7599, 0.1488], ["O", 0.6312, 0.7286, 0.1247], ["Si", 0.9846, 0.313, 0.4216], ["N", 0.7739, 0.5788, 0.9819], ["Si", 0.2406, 0.7812, 0.4666], ["N", 0.0622, 0.9665, 0.7837]]}, "structure_after_r2scan": {"lattice_angstrom": [[11.878, 0.15, -0.006], [0.15, 11.998, -0.098], [-0.006, -0.098, 12.044]], "sites_fractional": [["Si", 0.8233, 0.9275, 0.2597], ["N", 0.9125, 0.3667, 0.9781], ["O", 0.4978, 0.9625, 0.9335], ["Al", 0.8489, 0.2459, 0.6251], ["Al", 0.2168, 0.9258, 0.8221], ["Al", 0.7992, 0.8693, 0.9647], ["N", 0.0963, 0.4366, 0.8156], ["O", 0.8676, 0.4799, 0.1764], ["Si", 0.1114, 0.6577, 0.6357], ["O", 0.5098, 0.7652, 0.3209], ["O", 0.4214, 0.0943, 0.537], ["Al", 0.3101, 0.5887, 0.632], ["N", 0.0327, 0.7731, 0.6661], ["N", 0.3262, 0.3633, 0.8408], ["Si", 0.5693, 0.6195, 0.6424], ["O", 0.7139, 0.2902, 0.2799], ["O", 0.7027, 0.3911, 0.0819], ["N", 0.9116, 0.1472, 0.0896], ["Al", 0.2211, 0.2365, 0.4953], ["O", 0.7508, 0.9063, 0.7012], ["N", 0.3245, 0.0144, 0.7498], ["N", 0.9494, 0.8775, 0.2881], ["Si", 0.3528, 0.3426, 0.7022], ["N", 0.1261, 0.8627, 0.4324], ["Si", 0.8127, 0.4589, 0.0548], ["Si", 0.9908, 0.2358, 0.0165], ["N", 0.9785, 0.0104, 0.5203], ["Al", 0.0977, 0.288, 0.7653], ["O", 0.5514, 0.9463, 0.1598], ["O", 0.1087, 0.3117, 0.4499], ["Al", 0.0036, 0.1702, 0.2101], ["O", 0.7089, 0.4717, 0.3686], ["Al", 0.6523, 0.6784, 0.9917], ["Al", 0.6025, 0.3725, 0.3343], ["Si", 0.9494, 0.5656, 0.4899], ["Si", 0.8886, 0.6244, 0.9084], ["N", 0.3326, 0.8637, 0.5435], ["Al", 0.6272, 0.2449, 0.7549], ["Al", 0.2342, 0.487, 0.8788], ["N", 0.6723, 0.803, 0.9031], ["Si", 0.9889, 0.4734, 0.7222], ["Al", 0.3848, 0.6792, 0.037], ["Al", 0.3486, 0.9851, 0.4564], ["O", 0.4398, 0.1593, 0.9125], ["Si", 0.6565, 0.8539, 0.1689], ["N", 0.8012, 0.0652, 0.3016], ["N", 0.3775, 0.9476, 0.3113], ["O", 0.234, 0.3816, 0.227], ["Al", 0.3525, 0.3563, 0.298], ["O", 0.0012, 0.5957, 0.9765], ["O", 0.2965, 0.7402, 0.3494], ["N", 0.3414, 0.8102, 0.8234], ["O", 0.8962, 0.5541, 0.7887], ["Si", 0.0981, 0.008, 0.4394], ["N", 0.0222, 0.2017, 0.8782], ["Al", 0.4757, 0.1881, 0.4385], ["Si", 0.5889, 0.3593, 0.5904], ["Al", 0.6466, 0.2844, 0.0068], ["Si", 0.3867, 0.8064, 0.2773], ["Al", 0.6284, 0.8564, 0.6332], ["Al", 0.0357, 0.4569, 0.958], ["Al", 0.9011, 0.0871, 0.4133], ["O", 0.5189, 0.8948, 0.728], ["O", 0.4787, 0.4097, 0.2741], ["Si", 0.6205, 0.7966, 0.391], ["Al", 0.8705, 0.2796, 0.8357], ["O", 0.9005, 0.2288, 0.4839], ["O", 0.3315, 0.4474, 0.6213], ["O", 0.0437, 0.0925, 0.336], ["N", 0.7058, 0.2958, 0.6342], ["O", 0.8206, 0.5682, 0.5384], ["Al", 0.5116, 0.0723, 0.0345], ["N", 0.7768, 0.9189, 0.1132], ["N", 0.6614, 0.71, 0.6787], ["N", 0.947, 0.3379, 0.7032], ["Si", 0.0109, 0.7934, 0.3733], ["Al", 0.0198, 0.8136, 0.813], ["Al", 0.8252, 0.3955, 0.2816], ["Si", 0.3996, 0.2919, 0.9405], ["O", 0.5188, 0.3443, 0.9671], ["O", 0.5041, 0.6899, 0.9537], ["O", 0.1465, 0.8015, 0.8895], ["O", 0.9311, 0.4435, 0.4144], ["Si", 0.4626, 0.0313, 0.2386], ["O", 0.3417, 0.2659, 0.4108], ["O", 0.5984, 0.8777, 0.4976], ["Al", 0.7566, 0.7742, 0.7781], ["N", 0.2136, 0.0761, 0.4932], ["Al", 0.5137, 0.824, 0.8774], ["N", 0.6502, 0.1436, 0.0779], ["N", 0.4949, 0.3087, 0.6858], ["Si", 0.7033, 0.5563, 0.4765], ["O", 0.5578, 0.3107, 0.4629], ["N", 0.9847, 0.6697, 0.4138], ["O", 0.323, 0.2878, 0.0517], ["Si", 0.2493, 0.7059, 0.8534], ["N", 0.098, 0.244, 0.1118], ["Al", 0.7905, 0.0692, 0.0479], ["O", 0.4056, 0.0908, 0.133], ["N", 0.5382, 0.1246, 0.3156], ["Al", 0.9574, 0.0696, 0.8288], ["N", 0.8532, 0.1387, 0.7321], ["N", 0.206, 0.6213, 0.7473], ["Al", 0.6774, 0.1494, 0.2464], ["O", 0.7188, 0.2752, 0.8728], ["O", 0.6571, 0.6756, 0.4405], ["N", 0.8868, 0.7647, 0.8726], ["N", 0.6036, 0.504, 0.5686], ["N", 0.2841, 0.6139, 0.952], ["N", 0.2151, 0.6632, 0.5382], ["O", 0.167, 0.4318, 0.0184], ["O", 0.9425, 0.2866, 0.2903], ["O", 0.4409, 0.6523, 0.6563], ["Al", 0.7493, 0.0379, 0.776], ["Al", 0.2936, 0.1014, 0.6336], ["N", 0.0311, 0.5408, 0.6059], ["Al", 0.4693, 0.0451, 0.8135], ["Al", 0.0225, 0.9177, 0.6277], ["O", 0.6071, 0.097, 0.77], ["Al", 0.3776, 0.8685, 0.6854], ["N", 0.8291, 0.0074, 0.9068], ["N", 0.7086, 0.8513, 0.3], ["N", 0.2415, 0.2484, 0.6563], ["Si", 0.2044, 0.333, 0.1047], ["O", 0.3728, 0.766, 0.1489], ["O", 0.6353, 0.7315, 0.1242], ["Si", 0.9818, 0.3166, 0.4169], ["N", 0.7746, 0.5785, 0.9796], ["Si", 0.2448, 0.7786, 0.4702], ["N", 0.0619, 0.9643, 0.7756]]}, "run_times": ["r²SCAN and HSE06 on the channel's crystal in our DFT code (8 atoms): 8 s on 16 vCPUs (Intel Xeon).", "melt, quench and vibrations of the glass with PET-MAD, 6 runs (130 atoms): 3,363 to 4,250 s each on 4 vCPUs (AMD EPYC).", "r²SCAN relaxation of the glass in our DFT code, 6 runs (130 atoms): 141 to 482 s each on 16 vCPUs (AMD EPYC, Intel Xeon).", "levels of the glass in our DFT code, once with HSE06 and twice with dielectric-dependent PBE0, 6 runs (130 atoms): 267 to 592 s each on 16 vCPUs (Intel Xeon).", "melt and quench of the insulator on the channel with PET-MAD, 10 runs (300 atoms): 1,216 to 1,930 s each on 16 vCPUs (AMD EPYC, Intel Xeon).", "r²SCAN relaxation of the stack in our DFT code, 10 runs (396 atoms): 212 to 589 s each on 16 vCPUs (Intel Xeon)."]}